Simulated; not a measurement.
{"formula": "FeCo6Ni", "space_group": "Amm2", "property": "magnetocrystalline anisotropy and orbital moments", "method": {"name": "r²SCAN with spin–orbit coupling, in the projected form, by second variation, summed by tetrahedra, without the spins' canting", "program": "dft", "known_error": "On 20 ferromagnetic metals in our tests, given their measured structures and orders, it had the measured easy direction for 16 and the anisotropy constant within a factor of two for 10, but another order can reverse its sign. r²SCAN has no unique form for spins that can tilt. On 60 random magnets with small cells, in the DFT code but with smearing, older PAW data and coarser k-meshes, the spin–orbit part in its multicollinear form, which we trust less, differed from the projected form's by a median of 21%, and had the other sign for 6."}, "notes": ["The anisotropy field is 2K/M, the magnetic hardness is √(K/μ₀M²), and the bound on the energy product is for a coercivity as large as that field.", "The anisotropy is for 0 K, and includes the dipolar energy. We haven't tested the orbital moments against measurements.", "An element's sites are numbered as they come in the structure.", "The remaining notes are on the crystal's structure and ground state.", "r²SCAN puts the magnetic metals Cr, Fe and Co too low in energy beside many of their compounds, so one that has been made can seem unstable, most of all where that element is among its competing phases.", "r²SCAN can give a metal moments that are too large, or that the real one lacks, and can choose the wrong order."], "values": {"anisotropy_constant_MJ_per_m3": 0.92, "anisotropy_energy_meV_per_magnetic_atom": 0.062, "easy_axis": "c", "hard_axis": "b", "direction_is_clear_of_the_k_point_error": true, "anisotropy_field_T": 1.2, "magnetic_hardness_parameter": 0.56, "bound_on_the_energy_product_kJ_per_m3": 736, "spin_magnetisation_T": 1.92, "orbital_moments_μB": {"spins along c": {"Fe": 0.062, "Co1": 0.097, "Co2": 0.083, "Co3": 0.081, "Co4": 0.091, "Ni": 0.046}, "spins along a": {"Fe": 0.06, "Co1": 0.086, "Co2": 0.086, "Co3": 0.083, "Co4": 0.085, "Ni": 0.042}}}, "structure": {"cell": {"a": 4.067, "b": 4.902, "c": 8.666}, "sites": [["Fe", "2a", 0, 0, 0], ["Co", "2a", 0, 0, 0.5044], ["Co", "2b", 0.5, 0, 0.3461], ["Co", "4d", 0, 0.2471, 0.2533], ["Co", "4e", 0.5, 0.2516, 0.5967], ["Ni", "2b", 0.5, 0, 0.8407]], "relaxed_in": "r²SCAN", "starting_structure": "a calculated one from the Alexandria database"}, "ground_state": {"method": "r²SCAN", "program": "dft", "energy_above_hull_meV_per_atom": 82, "magnetic_order": "ferromagnetic"}, "notes_on_the_results": {"notes": ["Spin–orbit coupling is added to the collinear state by second variation. In r²SCAN the spin moments within atomic spheres are Fe 2.93, Co1 1.92, Co2 1.94, Co3 1.93, Co4 1.94, Ni 0.74 μB. The magnetic atoms are taken to be those of Fe, Co1, Co2, Co3, Co4 and Ni.", "The easiest direction is c. Spins along a cost 0.062 meV per magnetic atom more, and along b, the hardest, 0.099. The barrier between the first two is K = 0.92 MJ/m³, to within about 0.08 from the k-points and how they are summed.", "In meV per magnetic atom, the energy along a less that along c is made of +0.050 from spin–orbit coupling in second variation with smearing, +0.011 from removing the smearing and +0.001 from the dipolar fields between the atoms (without a sample's shape). Half the change in each element's spin–orbit energy is Fe +0.001, Co +0.039, Ni +0.009. That splits what two elements cause together equally between them, and would add up to the first part if second order were exact.", "Orbital moments are means over a site's atoms, projected on orthogonalised (Löwdin) atomic orbitals, in second variation, and positive where parallel to the atom's spin.", "The dipolar part is summed over the spin density of the run without spin–orbit coupling. It leaves out each atom's field on itself, taking an atom to be all the points that lie nearest to it.", "In its projected form, r²SCAN sees the spin density only along the direction that is being tested, so a tilt of the spins away from that direction has no exchange field. Symmetry lets the spins cant when they lie along some of these directions. The projected form leaves out the energy of that canting, which can exceed the whole anisotropy, and reverse its sign.", "The finest k-mesh has 13,824 points. The directions' energies are summed on it by tetrahedra, which have no smearing but converge more slowly with the k-mesh. The density, the spin and orbital moments and the elements' shares have a Gaussian smearing of 0.1 eV. The PAW data and the cutoff, of 561 eV, are the defaults of the DFT code."]}, "run_times": {"this_property": ["r²SCAN single point (8 atoms, 512 k-points, spin-polarised): 80 s on 4 vCPUs (Intel Xeon).", "NumPy and SciPy, dipolar sum over the spin density: 6 s on 4 vCPUs (Intel Xeon).", "r²SCAN single point with force-theorem magnetic anisotropy, continued from the converged state, 2 runs (8 atoms, 512 k-points, spin-polarised): 16 min (4,096-point k-mesh for the non-self-consistent bands) and 39 min (13,824-point k-mesh for the non-self-consistent bands) on 4 vCPUs (Intel Xeon).", "Together these used 3.7 vCPU-hours."]}}